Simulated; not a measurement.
{"formula": "MnSbSe", "space_group": "P2_1/c", "property": "plasma frequency and Fermi velocity", "method": {"name": "r²SCAN", "program": "The DFT code and BoltzTraP2 26.3.1", "known_error": "In our tests on 28 metals, its plasma frequencies missed the measured ones by 13% in the median and were mostly too high, most of all in the magnets Fe and FeSn, at 1.7 and 2.6 times the measured."}, "notes": ["BoltzTraP2 interpolated the bands from 4272 irreducible k-points. The sums over the Fermi surface are at 300 K, without spin–orbit coupling. The plasma frequency is Drude's, unscreened. All electrons are taken to have one mean free path λ, which isn't calculated. Correlations that make electrons heavier are left out.", "These are the figures of the magnetic order that is given, and can change much with that order.", "The remaining notes are on the crystal's structure and ground state.", "r²SCAN can give a metal moments that are too large, or that the real one lacks, and can choose the wrong order.", "r²SCAN's large moments on Mn made several metals' volumes over 5% too large in our tests."], "structure": {"cell": {"a": 6.725, "b": 6.619, "c": 6.682, "beta": 105.33}, "sites": [["Mn", "4e", 0.2258, 0.0139, 0.2374], ["Sb", "4e", 0.3544, 0.6257, 0.1493], ["Se", "4e", 0.1536, 0.1175, 0.8442]], "relaxed_in": "r²SCAN", "starting_structure": "a calculated one from the Alexandria database"}, "values": {"plasma_frequency_eV": 2.08, "rms_fermi_velocity_1e5_m_per_s": 3.99, "resistivity_times_mean_free_path_1e-16_ohm_m2": 49.4, "lowest_plasma_frequency_eV": 1.86, "highest_plasma_frequency_eV": 2.42, "resistivity_times_mean_free_path_along_best_axis_1e-16_ohm_m2": 39.3, "resistivity_times_mean_free_path_along_worst_axis_1e-16_ohm_m2": 59.2, "spin_polarisation_of_current_percent": 100}, "ground_state": {"method": "r²SCAN", "program": "dft", "energy_above_hull_meV_per_atom": 216, "magnetic_order": "ferromagnetic"}, "notes_on_the_results": {"notes": ["The plasma frequency is 2.42 eV at 8° from [101], 1.93 along b and 1.86 at 9° from [10−1], with a root mean square of 2.08.", "The resistivity times λ is 39.3 × 10⁻¹⁶ Ω m² at 4° from [101], 54.6 along b and 59.2 at 5° from [10−1], with a harmonic mean of 49.4.", "The mean plasma frequency is 2.08 eV for the majority spin and 0.03 eV for the minority spin, which add in squares. In these sums the two spins have 0.25 and 0.00 states per eV and atom. With one relaxation time, the current's spin polarisation is 100%, in favour of the majority spin."]}, "run_times": {"this_property": ["r²SCAN single point with band energies, 19 runs (12 atoms, 288 k-points, spin-polarised): from 27 s (bands at 75 k-points) to 2.5 min (bands at 534 k-points) on 16 vCPUs, summing to 21 min.", "BoltzTraP2, band interpolation and Boltzmann transport, 4 runs (12 atoms, 8 bands): from 4 s (75 irreducible k-points) to 12 s (1,548 irreducible k-points) on 4 vCPUs (Intel Xeon), summing to 25 s.", "BoltzTraP2, band interpolation and Boltzmann transport (12 atoms, 8 bands, 4,272 irreducible k-points): 47 s on 32 vCPUs (AMD EPYC).", "Together these used 6.1 vCPU-hours."]}}